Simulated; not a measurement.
{"formula": "Mg2Zn3Ga4", "space_group": "Fmmm", "property": "orbital make-up of the electronic states", "method": {"name": "r²SCAN, with Löwdin's projections of the states", "program": "our DFT code", "known_error": "In our tests on 61 crystals, our DFT code and VASP agreed within 0.05 eV on a centre and 1 point on a share nine times in ten, but another choice of orbitals often changes a share by 10 to 60% of itself, and typically moves a centre by 0.1 eV, or by 0.3 for an early metal's d and 0.7 for a metal's p."}, "notes": ["Our DFT code projects the states on free atoms' orbitals, made orthogonal by Löwdin's method, and our own script averages over energy, so counts and shares are approximate.", "A shell's centre is the mean energy of the middle 80% of its filled states, over all its element's atoms, and its marks are the means around their 10% and 90% points. Its count includes its share of the bonds, so a formally empty shell has one too.", "In our tests against measurement (in arXiv:1505.05245 and arXiv:2007.11150), r²SCAN put the d states of Zn and Cd 1.6 to 3.2 eV too high.", "Energies are from the Fermi level, and states are counted down to −17 eV. A shell may have gaps between its marks, so its centre is a mean and needn't be a level. Weight in a distant band can pull a mark far out, and the centre too.", "Densities of states are of both spins, and are converged to about 5%, except beside narrow peaks and in dips. Those at the Fermi level are averaged over about 0.1 eV, so beside a steep edge they take in its tail.", "The rest of the states lies in shells that aren't named, such as most elements' outer s, or in no orbital, as between the atoms. Most metals' empty p shells aren't projected on, so their neighbours' counts and shares take in part of that weight."], "structure": {"cell": {"a": 5.149, "b": 8.813, "c": 13.539}, "sites": [["Mg", "8i", 0, 0, 0.38], ["Zn", "4a", 0, 0, 0], ["Zn", "8e", 0.25, 0.25, 0], ["Ga", "16m", 0, 0.16, 0.1743]], "relaxed_in": "r²SCAN", "starting_structure": "a calculated one from the Alexandria database"}, "values": {"filled_shells": {"Zn 3d": {"electrons_per_atom": 10.0, "centre_eV": -8.06, "lower_mark_eV": -8.6, "upper_mark_eV": -7.6}, "Ga 4s": {"electrons_per_atom": 1.4, "centre_eV": -5.97, "lower_mark_eV": -10.0, "upper_mark_eV": -1.2}, "Ga 4p": {"electrons_per_atom": 2.5, "centre_eV": -4.02, "lower_mark_eV": -8.7, "upper_mark_eV": -0.8}}, "states_at_the_fermi_level_per_eV_per_atom": 0.31, "mean_states_per_eV_per_atom_in_ranges_from_the_fermi_level": {"−1.5 to 0 eV": 0.3, "−0.3 to 0 eV": 0.3, "0 to 0.3 eV": 0.33, "0 to 1.5 eV": 0.34}, "shares_at_the_fermi_level_percent": {"Ga 4p": 45, "Ga 4s": 18, "Zn 3d": 1, "the rest": 36}, "states_at_the_fermi_level_per_eV_per_atom_of_its_element": {"Zn 3d": 0.011, "Ga 4s": 0.12, "Ga 4p": 0.31}}, "ground_state": {"method": "r²SCAN", "program": "our DFT code", "energy_above_hull_meV_per_atom": 83, "magnetic_order": "none"}, "notes_on_the_results": {"notes": ["Within 1.5 eV of the Fermi level the density of states, per eV and atom and averaged over about 0.1 eV, is highest (0.37) at +1.30 eV. Within 1.5 eV of the Fermi level it is lowest (0.27) at −0.65 eV."]}, "run_times": {"this_property": ["Our DFT code, r²SCAN single point with density of states (9 atoms, 9×9×9 k-mesh, 16×16×16 k-mesh for the density of states): 33 s on 16 vCPUs (AMD EPYC)."]}}